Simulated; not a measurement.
{"formula": "BaCoTe2O8", "space_group": "C2/m", "property": "magnetic ground state among collinear orders", "method": {"name": "r²SCAN+U (U = 2.3 eV on Co)", "program": "dft", "known_error": "On oxides and halides with a U in our tests, it told rightly whether a magnet has a net moment or is an antiferromagnet in 158 of 184, missed measured ordered moments by 0.3 μB on average, and gave an order to 10 of 11 that really have none. Its competing phases and elements may have used any of our builds. Put on one zero, their energies agreed within 0.13 meV per atom in nine of ten, but about one magnetic run in fifty ended in another state."}, "notes": ["The moments are spins alone, and a site's is that within a sphere whose radius is about 0.4 of its atom's shortest bond.", "The values with spin–orbit coupling rest on a further run, with no atom moved and the spins started along c. All the others leave it out.", "In our tests on oxides, the gap in r²SCAN with a U missed measured ones by 0.5 eV on average, and was about as often too wide as too narrow."], "caution": "Some of these results are doubtful; see the notes after them.", "structure": {"cell": {"a": 8.49, "b": 5.839, "c": 7.936, "beta": 95.4}, "sites": [["Ba", "2a", 0, 0, 0], ["Co", "2c", 0, 0, 0.5], ["Te", "4i", 0.3774, 0, 0.7032], ["O", "4i", 0.236, 0, 0.5169], ["O", "4i", 0.3061, 0, 0.9127], ["O", "8j", -0.0013, 0.2431, 0.2989]], "relaxed_in": "r²SCAN+U (U = 2.3 eV on Co)", "starting_structure": "a calculated one from the Alexandria database"}, "values": {"magnetic_order": "antiferromagnetic", "kind_of_order_is_decided_in_this_method": true, "net_moment_μB_per_formula_unit": 0.0, "site_moments_μB": {"Co": [2.58, -2.58]}, "with_spin_orbit": {"sizes_of_spin_moments_μB": {"Co": 2.58}}, "without_it_on_the_same_k_points": {"sizes_of_spin_moments_μB": {"Co": 2.58}}, "list_of_orders": [{"order": "the ground state's order (spins opposed in half of the Co–Co pairs at 5.15 Å and all at 7.94 Å)", "energy_meV_per_magnetic_atom": -3.0}, {"order": "spins opposed in half of the Co–Co pairs at 5.15 Å and none at 7.94 Å", "energy_meV_per_magnetic_atom": -3.0}, {"order": "spins opposed in none of the Co–Co pairs at 5.15 Å and all at 7.94 Å", "energy_meV_per_magnetic_atom": 0.0}, {"order": "parallel spins", "energy_meV_per_magnetic_atom": 0}, {"order": "spins opposed in all of the Co–Co pairs at 5.15 Å and all at 7.94 Å", "energy_meV_per_magnetic_atom": 0.4}]}, "ground_state": {"method": "r²SCAN+U", "program": "dft", "energy_above_hull_meV_per_atom": 159}, "notes_on_the_results": {"notes": ["By their coarse meshes of k-points, the list's energies can be several meV off.", "Spins are opposed in half of the Co–Co pairs at 5.15 Å and in all at 5.84 Å. The spins form alternating (1 1 −1) layers, 4.2 Å apart.", "This is the lowest state found from seven collinear starts. The list's distances and energies, per Co, are from rougher runs with fewer k-points, on the structure relaxed from parallel spins. With the full k-points, and relaxed only where that promised a gain, this state lies 2.9 meV per Co below parallel spins. Relaxing this order promised next to no gain, so its structure is the one to which the parallel start relaxed. The list leaves out further states, from +0.4 up.", "The electrons with a U may settle in several states, and this is the lowest that a search found in this cell."]}}